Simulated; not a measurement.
{"formula": "CsK(ClO4)2", "space_group": "R-3m", "property": "electric field gradients and quadrupole couplings", "method": {"name": "r²SCAN", "program": "dft", "known_error": "In our tests on 74 crystals, 83 quadrupole couplings of various elements lay typically 10% from the measured ones, and within 25% four times in five, though small ones can be far off."}, "notes": ["The gradients are for atoms at rest. Vzz is the tensor's principal value of largest size. A coupling is the size of eQVzz/h, for the isotope's tabulated quadrupole moment Q (Stone, IAEA, INDC(NDS)-0833, 2021). A site's number counts its element's sites in the structure's order.", "The remaining notes are on the crystal's structure and ground state.", "The gap in r²SCAN is typically 20 to 30% too narrow, by our tests."], "values": {"sites": {"Cs": {"Vzz_1e21_V_per_m2": 3.06, "asymmetry": 0.0, "isotope": "133Cs", "quadrupole_coupling_size_MHz": 0.254, "highest_NQR_line_MHz": 0.054}, "K": {"Vzz_1e21_V_per_m2": -1.64, "asymmetry": 0.0, "isotope": "39K", "quadrupole_coupling_size_MHz": 2.4, "highest_NQR_line_MHz": 1.2}, "Cl": {"Vzz_1e21_V_per_m2": -0.077, "asymmetry": 0.0, "Vzz_axis": "along c (towards a neighbouring O)", "isotope": "35Cl", "quadrupole_coupling_size_MHz": 0.152, "highest_NQR_line_MHz": 0.076}, "O1": {"Vzz_1e21_V_per_m2": 19.6, "asymmetry": 0.0, "isotope": "17O", "quadrupole_coupling_size_MHz": 12.1, "highest_NQR_line_MHz": 3.64}, "O2": {"Vzz_1e21_V_per_m2": 19.6, "asymmetry": 0.01, "isotope": "17O", "quadrupole_coupling_size_MHz": 12.2, "highest_NQR_line_MHz": 3.65}}}, "structure": {"cell": {"a": 5.724, "c": 21.769}, "sites": [["Cs", "3a", 0, 0, 0], ["K", "3b", 0, 0, 0.5], ["Cl", "6c", 0, 0, 0.2342], ["O", "6c", 0, 0, 0.1678], ["O", "18h", 0.1377, 0.8623, 0.2569]], "relaxed_in": "r²SCAN", "starting_structure": "a calculated one from the Materials Project"}, "ground_state": {"method": "r²SCAN", "program": "dft", "energy_above_hull_meV_per_atom": 21, "magnetic_order": "none"}, "notes_on_the_results": {"notes": ["By Löwdin's projections, Cl's p orbital along the axis of Vzz holds 1.00 electrons, and the two across it 1.01 each on average. These counts move charge from anions to cations, so they compare only between sites with like neighbours, and to about 0.03 electron. In our tests an imbalance of under 0.2 electron followed the gradient poorly."]}, "run_times": {"this_property": ["r²SCAN single point with electric field gradients (12 atoms, 196 k-points): 8 s on 4 vCPUs (AMD EPYC).", "r²SCAN single point (12 atoms, 196 k-points): 9 s on 4 vCPUs (AMD EPYC).", "Together these used 68 vCPU-seconds."]}}